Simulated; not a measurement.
{"formula": "Tl3YSb2Te6", "space_group": "C2/m", "property": "relaxed structure and formation energy", "method": {"name": "r²SCAN+rVV10", "program": "our DFT code"}, "notes": ["A learned potential took the relaxation's first steps, and DFT finished it. No distortion of lower symmetry was looked for, except any that an order of spins or orbitals brings, so the crystal may be unstable against one.", "The values with spin–orbit coupling rest on a further run, with no atom moved. All the others leave it out. In our tests on six compounds, our DFT code and VASP differed by 0.01 eV per atom on average in the coupling's effect on the formation energy.", "The hull is built from a list of measured and predicted phases of these elements, in the same method. Most of those were relaxed by a learned potential and then loosely by DFT, which in a few left the potential's cell as it was.", "In our tests the cohesive energies of 22 transition metals missed by 0.4 eV per atom on average, and a compound carries its elements' errors in proportion.", "Without spin–orbit coupling, which lowers free atoms of Tl, Pb, Bi and Po, the cohesive energy is too high.", "A label such as Tl1 counts that element's sites, in the structure's order.", "Our list of phases has no other structure of this formula, so none was compared.", "Without spin–orbit coupling, a narrow gap in r²SCAN+rVV10 of a compound of Sb, Te, Hg or Tl can be too wide as well as too narrow.", "With spin–orbit coupling a gap in r²SCAN+rVV10 is usually too narrow, so it needn't be nearer the real one than the gap without."], "values": {"formation_energy_eV_per_atom": -0.572, "energy_above_hull_meV_per_atom": 5, "cohesive_energy_eV_per_atom": 3.24, "band_gap_eV": 0.76, "gap_is_direct": false, "least_direct_gap_eV": 1.11, "density_g_per_cm3": 7.02, "volume_Å3_per_atom": 33.74, "magnetic_order": "none", "formation_energy_with_spin_orbit_eV_per_atom": -0.535, "band_gap_with_spin_orbit_eV": 0.48, "least_direct_gap_with_spin_orbit_eV": 0.81, "dimensions_of_bonding": 3, "is_polar": false, "nearest_neighbours_Å": {"Sb–Te": 3.07, "Y–Te": 3.08, "Tl–Te": 3.4}, "neighbours": {"Tl1": "6 Te (4 at 3.40 and 2 at 3.41 Å) [TlTe₆ octahedron, angles 81 to 99°]", "Tl2": "6 Te (4 at 3.40 and 2 at 3.41 Å) [TlTe₆ octahedron, angles 81 to 100°]", "Y": "6 Te (2 at 3.08 and 4 at 3.10 Å) [YTe₆ octahedron]", "Sb": "6 Te (2 at 3.07, 2 at 3.08 and 2 at 3.09 Å) [SbTe₆ octahedron]", "Te1": "2 Sb at 3.07 Å, 1 Y at 3.08 Å and 3 Tl (2 at 3.40 and 1 at 3.41 Å)", "Te2": "2 Sb at 3.08 and 3.09 Å, 1 Y at 3.10 Å and 3 Tl (2 at 3.40 and 1 at 3.41 Å)"}, "lowest_mixture_of_other_formulas": [{"formula": "TlSbTe2", "space_group": "R-3m", "share_of_atoms": 0.667, "formation_energy_eV_per_atom": -0.243, "structure_is_from": "the Materials Project"}, {"formula": "TlYTe2", "space_group": "R-3m", "share_of_atoms": 0.333, "formation_energy_eV_per_atom": -1.244, "structure_is_from": "the Materials Project"}], "energy_above_that_mixture_meV_per_atom": 5}, "structure": {"cell": {"a": 7.69, "b": 13.317, "c": 8.312, "beta": 107.94}, "sites": [["Tl", "2a", 0, 0, 0], ["Tl", "4g", 0, 0.3358, 0], ["Y", "2d", 0, 0.5, 0.5], ["Sb", "4h", 0, 0.1665, 0.5], ["Te", "4i", 0.2368, 0, 0.7145], ["Te", "8j", 0.2401, 0.3329, 0.7178]], "relaxed_in": "r²SCAN+rVV10", "before_relaxation": {"source": "a calculated one from the Alexandria database", "space_group": "C2/m", "cell": {"a": 7.779, "b": 13.473, "c": 8.426, "beta": 107.91}, "sites": [["Tl", "2a", 0, 0, 0], ["Tl", "4g", 0, 0.3352, 0], ["Y", "2d", 0, 0.5, 0.5], ["Sb", "4h", 0, 0.1664, 0.5], ["Te", "4i", 0.2363, 0, 0.7117], ["Te", "8j", 0.2387, 0.333, 0.7146]]}}, "notes_on_the_results": {"notes": ["Through its 6 Te, each Tl shares edges with 6 Tl, 2 Y and 4 Sb, and corners with 2 Y and 4 Sb. Through its 6 Te, Y shares edges with 6 Tl and 6 Sb, and corners with 6 Tl. Through its 6 Te, Sb shares edges with 6 Tl, 3 Y and 3 Sb, and corners with 6 Tl.", "The formation energy is relative to hcp Tl, hcp Y (ferromagnetic in r²SCAN+rVV10, unlike the real metal; the moments lower that metal by about 40 meV per Y atom), rhombohedral Sb and trigonal Te.", "No moments survive from a start with parallel spins.", "The band gap is indirect, from a point near k = (0, 0.19, 0.5) to the zone-boundary point k = (0, 1, 0). The least direct gap lies at the zone-boundary point k = (0, 1, 0). Here k is in the reciprocal axes of the conventional cell."], "on_the_method": {"known_error": "On compounds with a large volume per atom in our tests, it missed measured formation enthalpies by 0.06 eV per atom and volumes by 1.7% on average. Its competing phases and elements may have used any of our builds. Put on one zero, their energies agreed within 0.13 meV per atom in nine of ten, but about one magnetic run in fifty ended in another state."}}, "run_times": {"relaxation_and_ground_state": ["The learned potential PET-MAD, first guess at the structure, which DFT may not use (12 atoms): 11 s on 4 vCPUs (Intel Xeon).", "Our DFT code, r²SCAN+rVV10 single point, 2 runs (12 atoms): 13 s (32 k-points) and 20 s (3×3×3 k-mesh, spin-polarised) on 4 vCPUs (Intel Xeon).", "Our DFT code, r²SCAN+rVV10 single point (12 atoms, 128 k-points): 11 s on 16 vCPUs (Intel Xeon).", "Our DFT code, r²SCAN+rVV10 relaxation, 3 runs (12 atoms): from 13 s (100 k-points, 2 steps) to 22 s (48 k-points, 6 steps) on 16 vCPUs (Intel Xeon), summing to 49 s.", "Our DFT code, r²SCAN+rVV10 single point with band energies, 3 runs (12 atoms, 63 k-points): from 12 s (bands at 27 k-points) to 24 s (bands at 49 k-points) on 16 vCPUs (Intel Xeon), summing to 58 s.", "Our DFT code, r²SCAN+rVV10+SOC single point with band energies, 2 runs (12 atoms, 32 k-points): 16 s (with a search for the band edges over many further k-points) and 25 s (bands at 10 k-points) on 16 vCPUs (Intel Xeon).", "Together these used 45 vCPU-minutes."]}}